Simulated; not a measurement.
{"formula": "Ca2Au3Ge2", "space_group": "C2/m", "property": "electric field gradients and quadrupole couplings", "method": {"name": "r²SCAN", "program": "dft", "known_error": "These runs use's own PAW data, which differ from the ground state's."}, "notes": ["The gradients are for atoms at rest. Vzz is the tensor's principal value of largest size. A coupling is the size of eQVzz/h, for the isotope's tabulated quadrupole moment Q (Stone, IAEA, INDC(NDS)-0833, 2021). A site's number counts its element's sites in the structure's order.", "Spin–orbit coupling is left out, which can move the gradients at and beside Au. In our tests it moved some heavy elements' by next to nothing, and Bi's in Bi₂Se₃ by over half."], "caution": "Some of these results are doubtful; see the notes after them.", "values": {"sites": {"Ca": {"Vzz_1e21_V_per_m2": 0.61, "asymmetry": 0.97, "isotope": "43Ca", "quadrupole_coupling_size_MHz": 0.604, "highest_NQR_line_MHz": 0.116}, "Au1": {"Vzz_1e21_V_per_m2": 23.5, "asymmetry": 0.12, "Vzz_axis": "at 77° to its shortest bond (to Ge)", "isotope": "197Au", "quadrupole_coupling_size_MHz": 311, "highest_NQR_line_MHz": 156}, "Au2": {"Vzz_1e21_V_per_m2": -10.9, "asymmetry": 0.21, "Vzz_axis": "at 71° to its shortest bond (to Ge)", "isotope": "197Au", "quadrupole_coupling_size_MHz": 144, "highest_NQR_line_MHz": 72.4}, "Ge": {"Vzz_1e21_V_per_m2": -9.09, "asymmetry": 0.56, "isotope": "73Ge", "quadrupole_coupling_size_MHz": 43.1, "highest_NQR_line_MHz": 6.99}}}, "structure": {"cell": {"a": 10.629, "b": 4.235, "c": 7.149, "beta": 115.54}, "sites": [["Ca", "4i", 0.3634, 0, 0.2382], ["Au", "2a", 0, 0, 0], ["Au", "4i", 0.1118, 0, 0.4368], ["Ge", "4i", 0.3499, 0, 0.7879]], "relaxed_in": "r²SCAN", "starting_structure": "a calculated one from the Alexandria database"}, "ground_state": {"method": "r²SCAN", "program": "dft", "energy_above_hull_meV_per_atom": 116, "magnetic_order": "none"}, "notes_on_the_results": {"notes": ["By Löwdin's projections in the DFT code, Au1's d orbitals hold 9.59 electrons, and dxy + dx²−y² − (dxz + dyz)/2 − dz² is −0.11, with z along the axis of Vzz; Au2's d orbitals hold 9.65 electrons, and dxy + dx²−y² − (dxz + dyz)/2 − dz² is −0.01, with z along the axis of Vzz. These counts move charge from anions to cations, so they compare only between sites with like neighbours, and to about 0.03 electron. A positive imbalance makes Vzz more positive, but uneven p orbitals, which aren't counted, often outweigh it.", "The gradient at Au1 and Au2 is less sure than the known error says. Those of linear gold(I) were 11 to 38% too small, and those of square-planar gold(III) up to 1.9 mm/s off, most of all where the measured one is near zero.", "At Ca and Ge, a coarser mesh of k-points may change the gradient by up to a quarter, or by 0.04 × 10²¹ V/m² where it is small.", "Where the asymmetry is near 1, Vzz's sign and axis say little."]}, "run_times": {"this_property": ["r²SCAN single point with electric field gradients (7 atoms, 2,800 k-points): 95 s on 16 vCPUs (Intel Xeon).", "r²SCAN single point with electric field gradients on a coarser k-mesh as a check (7 atoms, 1,323 k-points): 2.5 min on 4 vCPUs (Intel Xeon).", "r²SCAN single point (7 atoms, 672 k-points): 12 s on 16 vCPUs (AMD EPYC).", "Together these used 39 vCPU-minutes."]}}